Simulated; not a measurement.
{"formula": "Pd3ZnSb", "space_group": "P2_1/m", "property": "orbital make-up of the electronic states", "method": {"name": "r²SCAN, with Löwdin's projections of the states", "program": "our DFT code", "known_error": "In our tests on 61 crystals, our DFT code and VASP agreed within 0.05 eV on a centre and 1 point on a share nine times in ten, but another choice of orbitals often changes a share by 10 to 60% of itself, and typically moves a centre by 0.1 eV, or by 0.3 for an early metal's d and 0.7 for a metal's p."}, "notes": ["Our DFT code projects the states on free atoms' orbitals, made orthogonal by Löwdin's method, and our own script averages over energy, so counts and shares are approximate.", "A shell's centre is the mean energy of the middle 80% of its filled states, over all its element's atoms, and its marks are the means around their 10% and 90% points. Its count includes its share of the bonds, so a formally empty shell has one too.", "In our tests against measurement (in arXiv:1505.05245 and arXiv:2007.11150), r²SCAN put the d states of Zn and Cd 1.6 to 3.2 eV too high.", "Energies are from the Fermi level, and states are counted down to −12 eV, or −17 for Zn 3d, Sb 5s and Sb 5p. A shell may have gaps between its marks, so its centre is a mean and needn't be a level. Weight in a distant band can pull a mark far out, and the centre too.", "Densities of states are of both spins, and are converged to about 5%, except beside narrow peaks and in dips. Those at the Fermi level are averaged over about 0.1 eV, so beside a steep edge they take in its tail.", "The rest of the states lies in shells that aren't named, such as most elements' outer s, or in no orbital, as between the atoms. Most metals' empty p shells aren't projected on, so their neighbours' counts and shares take in part of that weight.", "These states are calculated without spin–orbit coupling, which would split Sb 5p."], "structure": {"cell": {"a": 5.399, "b": 4.346, "c": 7.262, "beta": 110.04}, "sites": [["Pd", "2e", -0.0027, 0.25, 0.2767], ["Pd", "2e", 0.3981, 0.25, 0.092], ["Pd", "2e", 0.6792, 0.25, 0.523], ["Zn", "2e", 0.8796, 0.25, 0.9007], ["Sb", "2e", 0.2991, 0.25, 0.6947]], "relaxed_in": "r²SCAN", "starting_structure": "a calculated one from the Alexandria database"}, "values": {"filled_shells": {"Pd 4d": {"electrons_per_atom": 9.4, "centre_eV": -3.16, "lower_mark_eV": -5.2, "upper_mark_eV": -1.6}, "Zn 3d": {"electrons_per_atom": 10.0, "centre_eV": -7.57, "lower_mark_eV": -7.9, "upper_mark_eV": -6.9}, "Sb 5s": {"electrons_per_atom": 1.6, "centre_eV": -10.16, "lower_mark_eV": -11.5, "upper_mark_eV": -2.3}, "Sb 5p": {"electrons_per_atom": 3.4, "centre_eV": -4.49, "lower_mark_eV": -6.8, "upper_mark_eV": -0.8}}, "states_at_the_fermi_level_per_eV_per_atom": 0.38, "mean_states_per_eV_per_atom_in_ranges_from_the_fermi_level": {"−1.5 to 0 eV": 0.45, "−0.3 to 0 eV": 0.4, "0 to 0.3 eV": 0.37, "0 to 1.5 eV": 0.33}, "shares_at_the_fermi_level_percent": {"Pd 4d": 41, "Sb 5p": 26, "Sb 5s": 6, "the rest": 27}, "states_at_the_fermi_level_per_eV_per_atom_of_its_element": {"Pd 4d": 0.26, "Zn 3d": 0.007, "Sb 5s": 0.11, "Sb 5p": 0.49}}, "ground_state": {"method": "r²SCAN", "program": "our DFT code", "energy_above_hull_meV_per_atom": 77, "magnetic_order": "none"}, "notes_on_the_results": {"notes": ["Within 1.5 eV of the Fermi level the density of states, per eV and atom and averaged over about 0.1 eV, is highest (0.99) at the lower end of that range. Within 1.5 eV of the Fermi level it is lowest (0.23) at the upper end of that range."]}, "run_times": {"this_property": ["Our DFT code, r²SCAN single point with density of states (10 atoms, 280 k-points, 1,950-point k-mesh for the density of states): 69 s on 16 vCPUs (Intel Xeon)."]}}